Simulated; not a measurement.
{"formula": "Ti5AgZn6", "space_group": "Immm", "property": "electric field gradients and quadrupole couplings", "method": {"name": "r²SCAN", "program": "dft", "known_error": "In our tests on 74 crystals, none a known magnet or with a U, 83 quadrupole couplings lay typically 10% from the measured ones, but small ones can be far off, and in four salts with nearly degenerate d orbitals Fe's Mössbauer splittings were mostly 1.6 to 3 times too large."}, "notes": ["The gradients are for atoms at rest. Vzz is the tensor's principal value of largest size. A coupling is the size of eQVzz/h, for the isotope's tabulated quadrupole moment Q (Stone, IAEA, INDC(NDS)-0833, 2021). A site's number counts its element's sites in the structure's order.", "The gradients are those of the magnetic state, whose order, uneven filling of the orbitals or slight distortion can give a site a gradient or an asymmetry that the structure's symmetry forbids. Where it makes a site's atoms differ, the largest is given. An NQR line leaves out the hyperfine field of that order, which would split it.", "The remaining notes are on the crystal's structure and ground state.", "r²SCAN can give a metal moments that are too large, or that the real one lacks, and can choose the wrong order."], "caution": "Some of these results are doubtful; see the notes after them.", "structure": {"cell": {"a": 4.011, "b": 7.586, "c": 12.173}, "sites": [["Ti", "2a", 0, 0, 0], ["Ti", "4i", 0, 0, 0.3217], ["Ti", "4j", 0.5, 0, 0.1611], ["Ag", "2d", 0.5, 0, 0.5], ["Zn", "4h", 0, 0.2415, 0.5], ["Zn", "8l", 0, 0.2549, 0.1656]], "relaxed_in": "r²SCAN", "starting_structure": "a calculated one from the Alexandria database"}, "values": {"sites": {"Ti1": {"Vzz_1e21_V_per_m2": 3.14, "asymmetry": 0.26, "isotope": "49Ti", "quadrupole_coupling_size_MHz": 18.8, "highest_NQR_line_MHz": 4.0}, "Ti2": {"Vzz_1e21_V_per_m2": 1.9, "asymmetry": 0.39, "isotope": "49Ti", "quadrupole_coupling_size_MHz": 11.4, "highest_NQR_line_MHz": 2.4}, "Ti3": {"Vzz_1e21_V_per_m2": 1.34, "asymmetry": 0.7, "isotope": "49Ti", "quadrupole_coupling_size_MHz": 7.98, "highest_NQR_line_MHz": 1.62}, "Ag": {"Vzz_1e21_V_per_m2": 4.88, "asymmetry": 0.32}, "Zn1": {"Vzz_1e21_V_per_m2": 3.4, "asymmetry": 0.28, "Vzz_axis": "along a", "isotope": "67Zn", "quadrupole_coupling_size_MHz": 10.0, "highest_NQR_line_MHz": 2.96}, "Zn2": {"Vzz_1e21_V_per_m2": -4.58, "asymmetry": 0.49, "Vzz_axis": "at 60° to its shortest bond (to Ti)", "isotope": "67Zn", "quadrupole_coupling_size_MHz": 13.5, "highest_NQR_line_MHz": 3.88}}}, "ground_state": {"method": "r²SCAN", "program": "dft", "energy_above_hull_meV_per_atom": 65, "magnetic_order": "antiferromagnetic", "kind_of_order_is_decided_in_this_method": false}, "notes_on_the_results": {"notes": ["At Ti1, Ti2, Ti3 and Ag, a coarser mesh of k-points may change the gradient by up to a quarter, or by 0.04 × 10²¹ V/m² where it is small.", "The remaining notes are on the crystal's structure and ground state.", "The crystal's relaxation moved far from the starting structure.", "The magnetic order is undecided, since the lowest states are too close to rank with confidence."]}, "run_times": {"this_property": ["r²SCAN single point with electric field gradients, 2 runs (24 atoms, spin-polarised): 65 s (240 k-points) and 1.7 min (528 k-points) on 16 vCPUs (AMD EPYC)."]}}